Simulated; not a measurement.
{"formula": "MoSb2Se", "space_group": "P2_1/c", "property": "electric field gradients and quadrupole couplings", "method": {"name": "r²SCAN", "program": "dft", "known_error": "In our tests on 74 crystals, 83 quadrupole couplings of various elements lay typically 10% from the measured ones, and within 25% four times in five, though small ones can be far off."}, "notes": ["The gradients are for atoms at rest. Vzz is the tensor's principal value of largest size. A coupling is the size of eQVzz/h, for the isotope's tabulated quadrupole moment Q (Stone, IAEA, INDC(NDS)-0833, 2021). A site's number counts its element's sites in the structure's order.", "Spin–orbit coupling is left out, which can move the gradients at and beside Sb. In our tests it moved some heavy elements' by next to nothing, and Bi's in Bi₂Se₃ by over half."], "structure": {"cell": {"a": 6.62, "b": 6.601, "c": 18.634, "beta": 93.78}, "sites": [["Mo", "4e", 0.1717, 0.1241, 0.0052], ["Mo", "4e", 0.172, 0.6256, 0.0054], ["Sb", "4e", 0.3031, 0.0951, 0.2757], ["Sb", "4e", 0.3021, 0.6545, 0.2753], ["Sb", "4e", 0.4263, 0.1248, 0.4266], ["Sb", "4e", 0.4259, 0.6246, 0.4261], ["Se", "4e", 0.0882, 0.1252, 0.5991], ["Se", "4e", 0.0873, 0.625, 0.5993]], "relaxed_in": "r²SCAN", "starting_structure": "a measured one from the Crystallography Open Database"}, "values": {"sites": {"Mo1": {"Vzz_1e21_V_per_m2": 4.29, "asymmetry": 0.71, "isotope": "95Mo", "quadrupole_coupling_size_MHz": 2.28, "highest_NQR_line_MHz": 0.634}, "Mo2": {"Vzz_1e21_V_per_m2": 4.75, "asymmetry": 0.6, "isotope": "95Mo", "quadrupole_coupling_size_MHz": 2.53, "highest_NQR_line_MHz": 0.715}, "Sb1": {"Vzz_1e21_V_per_m2": -14.3, "asymmetry": 0.47, "Vzz_axis": "at 46° to its shortest bond (to Sb)", "isotope": "121Sb", "quadrupole_coupling_size_MHz": 188, "highest_NQR_line_MHz": 54.2}, "Sb2": {"Vzz_1e21_V_per_m2": -14.2, "asymmetry": 0.45, "Vzz_axis": "at 46° to its shortest bond (to Sb)", "isotope": "121Sb", "quadrupole_coupling_size_MHz": 186, "highest_NQR_line_MHz": 53.7}, "Sb3": {"Vzz_1e21_V_per_m2": -30.6, "asymmetry": 0.34, "Vzz_axis": "at 45° to its shortest bond (to Mo)", "isotope": "121Sb", "quadrupole_coupling_size_MHz": 402, "highest_NQR_line_MHz": 118}, "Sb4": {"Vzz_1e21_V_per_m2": -30.6, "asymmetry": 0.35, "Vzz_axis": "at 45° to its shortest bond (to Mo)", "isotope": "121Sb", "quadrupole_coupling_size_MHz": 402, "highest_NQR_line_MHz": 118}, "Se1": {"Vzz_1e21_V_per_m2": -7.38, "asymmetry": 0.28}, "Se2": {"Vzz_1e21_V_per_m2": -7.04, "asymmetry": 0.41}}}, "ground_state": {"method": "r²SCAN", "program": "dft", "energy_above_hull_meV_per_atom": 0, "magnetic_order": "none"}, "notes_on_the_results": {"notes": ["By Löwdin's projections, Sb1's p orbital along the axis of Vzz holds 1.17 electrons, and the two across it 0.98 each on average; Sb3's p orbital along the axis of Vzz holds 1.29 electrons, and the two across it 1.00 each on average; Sb4's p orbital along the axis of Vzz holds 1.29 electrons, and the two across it 0.99 each on average. These counts move charge from anions to cations, so they compare only between sites with like neighbours, and to about 0.03 electron. In our tests such counts followed large changes of a gradient, but not always those of about 10%.", "At Mo1, Mo2, Se1 and Se2, a coarser mesh of k-points may change the gradient by up to a quarter, or by 0.04 × 10²¹ V/m² where it is small."]}, "run_times": {"this_property": ["r²SCAN single point with electric field gradients, 2 runs (32 atoms): 46 s (80 k-points) and 62 s (140 k-points) on 16 vCPUs (AMD EPYC).", "r²SCAN single point (32 atoms, 112 k-points): 89 s on 16 vCPUs (AMD EPYC).", "Together these used 53 vCPU-minutes."]}}